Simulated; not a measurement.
{"formula": "EuOsIrSi2", "space_group": "I-4m2", "property": "Mössbauer parameters", "of": {"nucleus": "151Eu"}, "method": {"name": "r²SCAN", "program": "dft", "known_error": "In our tests its isomer shifts missed 26 measured ones by 1.3 mm/s on average, of a range of 14."}, "notes": ["The parameters are for atoms at rest. Velocities are for the γ ray of 21.54 keV. The coupling is eQVzz, for the ground level's tabulated quadrupole moment Q of +903 mb (Stone, IAEA, INDC(NDS)-0833, 2021).", "The isomer shift is against EuF₃, from the density at the nucleus by a straight line that is fitted to the measured shifts of 26 sites. It spreads the shifts of Eu(II) about half as widely again as they are measured. For Eu(III) it has held only in oxides and a fluoride. Beside Cl and Br, r²SCAN left that ion partly divalent, and its shift 4 mm/s too low. We haven't compared this nucleus's calculated couplings with measured ones.", "Spin–orbit coupling is left out, which can move the gradients at and beside Eu, Os and Ir. In our tests it moved some heavy elements' by next to nothing, and Bi's in Bi₂Se₃ by over half.", "The gradients are those of the magnetic state, whose order, uneven filling of the orbitals or slight distortion can give a site a gradient or an asymmetry that the structure's symmetry forbids.", "In a metal, Eu that is really trivalent or of intermediate valence can come out too nearly divalent, with a shift that is several mm/s too low.", "The remaining notes are on the crystal's structure and ground state.", "r²SCAN puts Eu's filled 4f levels too high, which narrows the gap of a compound of divalent Eu or closes it, and its volume can be 5% too small. It also binds trivalent Eu too weakly, by about 0.6 eV for each Eu atom beyond its usual error, in our test against measurement.", "r²SCAN can choose the wrong magnetic order in a metal."], "values": {"sites": {"Eu": {"isomer_shift_mm_per_s": -6.4, "quadrupole_coupling_mm_per_s": -19.87, "Vzz_1e21_V_per_m2": -15.8, "asymmetry": 0, "Vzz_axis": "along c"}}}, "structure": {"cell": {"a": 4.158, "c": 9.99}, "sites": [["Eu", "2a", 0, 0, 0], ["Os", "2c", 0, 0.5, 0.25], ["Ir", "2d", 0, 0.5, 0.75], ["Si", "4e", 0, 0, 0.3677]], "relaxed_in": "r²SCAN", "starting_structure": "a guess, made by putting other elements into another crystal's structure, and relaxing or resizing it with learned potentials"}, "ground_state": {"method": "r²SCAN", "program": "dft", "energy_above_hull_meV_per_atom": 0, "magnetic_order": "ferromagnetic"}, "notes_on_the_results": {"notes": ["No hyperfine field is given, since in our tests at Eu and Gd its contact part was 3 to 8 times the whole measured field."]}, "run_times": {"this_property": ["r²SCAN single point with electric field gradients (5 atoms, 4,800 k-points, spin-polarised): 75 s on 16 vCPUs (Intel Xeon).", "r²SCAN single point with electric field gradients (5 atoms, 2,025 k-points, spin-polarised): 2.0 min on 4 vCPUs (Intel Xeon).", "Together these used 28 vCPU-minutes."]}}